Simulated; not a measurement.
{"formula": "Ca4In3Ge", "space_group": "Pmm2", "property": "electric field gradients and quadrupole couplings", "method": {"name": "r²SCAN", "program": "dft", "known_error": "In our tests on 74 crystals, 83 quadrupole couplings of various elements lay typically 10% from the measured ones, and within 25% four times in five, though small ones can be far off."}, "notes": ["The gradients are for atoms at rest. Vzz is the tensor's principal value of largest size. A coupling is the size of eQVzz/h, for the isotope's tabulated quadrupole moment Q (Stone, IAEA, INDC(NDS)-0833, 2021). A site's number counts its element's sites in the structure's order.", "Spin–orbit coupling is left out, which can move the gradients at and beside In. In our tests it moved some heavy elements' by next to nothing, and Bi's in Bi₂Se₃ by over half."], "caution": "Some of these results are doubtful; see the notes after them.", "structure": {"cell": {"a": 4.526, "b": 4.446, "c": 11.651}, "sites": [["Ca", "1a", 0, 0, 0], ["Ca", "1b", 0, 0.5, 0.4918], ["Ca", "1c", 0.5, 0, 0.2683], ["Ca", "1d", 0.5, 0.5, 0.7922], ["In", "1a", 0, 0, 0.7169], ["In", "1b", 0, 0.5, 0.2069], ["In", "1c", 0.5, 0, 0.5592], ["Ge", "1d", 0.5, 0.5, 0.0618]], "relaxed_in": "r²SCAN", "starting_structure": "a guess, made by putting other elements into a known structure and scaling its cell"}, "values": {"sites": {"Ca1": {"Vzz_1e21_V_per_m2": -0.71, "asymmetry": 0.89, "isotope": "43Ca", "quadrupole_coupling_size_MHz": 0.701, "highest_NQR_line_MHz": 0.138}, "Ca2": {"Vzz_1e21_V_per_m2": 0.78, "asymmetry": 0.14, "isotope": "43Ca", "quadrupole_coupling_size_MHz": 0.766, "highest_NQR_line_MHz": 0.164}, "Ca3": {"Vzz_1e21_V_per_m2": 0.96, "asymmetry": 0.28, "isotope": "43Ca", "quadrupole_coupling_size_MHz": 0.952, "highest_NQR_line_MHz": 0.202}, "Ca4": {"Vzz_1e21_V_per_m2": 0.94, "asymmetry": 0.36, "isotope": "43Ca", "quadrupole_coupling_size_MHz": 0.927, "highest_NQR_line_MHz": 0.196}, "In1": {"Vzz_1e21_V_per_m2": 11.6, "asymmetry": 0.33, "Vzz_axis": "along b", "isotope": "115In", "quadrupole_coupling_size_MHz": 217, "highest_NQR_line_MHz": 35.9}, "In2": {"Vzz_1e21_V_per_m2": -4.03, "asymmetry": 0.74, "Vzz_axis": "along c", "isotope": "115In", "quadrupole_coupling_size_MHz": 75.2, "highest_NQR_line_MHz": 12.0}, "In3": {"Vzz_1e21_V_per_m2": 11.5, "asymmetry": 0.15, "Vzz_axis": "along b", "isotope": "115In", "quadrupole_coupling_size_MHz": 214, "highest_NQR_line_MHz": 35.6}, "Ge": {"Vzz_1e21_V_per_m2": -6.12, "asymmetry": 0.96, "isotope": "73Ge", "quadrupole_coupling_size_MHz": 29.0, "highest_NQR_line_MHz": 4.45}}}, "ground_state": {"method": "r²SCAN", "program": "dft", "energy_above_hull_meV_per_atom": 48, "magnetic_order": "none"}, "notes_on_the_results": {"notes": ["By Löwdin's projections, In1's p orbital along the axis of Vzz holds 0.83 electrons, and the two across it 0.88 each on average; In2's p orbital along the axis of Vzz holds 0.87 electrons, and the two across it 0.79 each on average; In3's p orbital along the axis of Vzz holds 0.82 electrons, and the two across it 0.87 each on average. These counts move charge from anions to cations, so they compare only between sites with like neighbours, and to about 0.03 electron. In our tests an imbalance of under 0.2 electron followed the gradient poorly.", "At Ca1, Ca2, Ca3, Ca4 and Ge, a coarser mesh of k-points may change the gradient by up to a quarter, or by 0.04 × 10²¹ V/m² where it is small.", "Where the asymmetry is near 1, Vzz's sign and axis say little."]}, "run_times": {"this_property": ["r²SCAN single point with electric field gradients, 2 runs (8 atoms): 18 s (840 k-points) and 34 s (1,690 k-points) on 16 vCPUs (AMD EPYC).", "r²SCAN single point (8 atoms, 384 k-points): 48 s on 4 vCPUs (AMD EPYC).", "Together these used 17 vCPU-minutes."]}}